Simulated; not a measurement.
{"formula": "Ba5Sn2Sb", "space_group": "I4/mcm", "property": "relaxed structure and formation energy", "method": {"name": "r²SCAN", "program": "dft", "known_error": "On alloys and other crystals with few anions or none in our tests, it missed measured formation enthalpies by 0.05 eV per atom and volumes by 1.5% on average. Its competing phases and elements may have used any of our builds. Put on one zero, their energies agreed within 0.13 meV per atom in nine of ten, but about one magnetic run in fifty ended in another state."}, "notes": ["A learned potential took the relaxation's first steps, and DFT finished it. No distortion of lower symmetry was looked for, except any that an order of spins or orbitals brings, so the crystal may be unstable against one.", "The values with spin–orbit coupling rest on a further run, with no atom moved and the spins started along c. All the others leave it out.", "A label such as Ba1 counts that element's sites, in the structure's order.", "The formation energy is relative to bcc Ba, grey Sn and rhombohedral Sb.", "Our list of phases has no other structure of this formula, so none was compared.", "Its gap is called direct or indirect in the zone of the magnetic cell, which is twice as large as the crystal's primitive cell and folds its bands.", "r²SCAN can choose the wrong magnetic order, or give one to a crystal that really has none."], "caution": "Some of these results are doubtful; see the notes after them.", "structure": {"cell": {"a": 9.14, "c": 16.498}, "sites": [["Ba", "4c", 0, 0, 0], ["Ba", "16l", 0.173, 0.673, 0.1455], ["Sn", "8h", 0.3839, 0.8839, 0], ["Sb", "4a", 0, 0, 0.25]], "relaxed_in": "r²SCAN", "before_relaxation": {"source": "a calculated one from the Alexandria database", "space_group": "I4/mcm", "cell": {"a": 9.16, "c": 16.562}, "sites": [["Ba", "4c", 0, 0, 0], ["Ba", "16l", 0.1732, 0.6732, 0.1456], ["Sn", "8h", 0.3831, 0.8831, 0], ["Sb", "4a", 0, 0, 0.25]]}}, "values": {"formation_energy_eV_per_atom": -0.935, "energy_above_hull_meV_per_atom": 12, "cohesive_energy_eV_per_atom": 3.34, "band_gap_eV": 0.24, "gap_is_direct": true, "least_direct_gap_eV": 0.24, "density_g_per_cm3": 5.04, "volume_Å3_per_atom": 43.07, "magnetic_order": "antiferromagnetic", "kind_of_order_is_decided_in_this_method": true, "net_moment_μB_per_formula_unit": 0.0, "formation_energy_with_spin_orbit_eV_per_atom": -0.937, "band_gap_with_spin_orbit_eV": 0.24, "dimensions_of_bonding": 3, "is_polar": false, "nearest_neighbours_Å": {"Sn–Sn": 3.0, "Ba–Sn": 3.61, "Ba–Sb": 3.8}, "neighbours": {"Ba1": "4 Sn at 3.67 Å, 2 Sb at 4.12 Å and 8 Ba at 4.15 Å", "Ba2": "3 Sn (2 at 3.61 and 1 at 3.63 Å), 2 Sb at 3.80 Å and 11 Ba at 3.98 to 4.80 Å", "Sn": "1 Sn at 3.00 Å and 8 Ba (4 at 3.61, 2 at 3.63 and 2 at 3.67 Å)", "Sb": "10 Ba (8 at 3.80 and 2 at 4.12 Å)"}, "lowest_mixture_of_other_formulas": [{"formula": "Ba2Sn", "space_group": "Pnma", "share_of_atoms": 0.375, "formation_energy_eV_per_atom": -0.769, "structure_is_from": "the Materials Project"}, {"formula": "Ba3Sb2", "space_group": "Pnma", "share_of_atoms": 0.312, "formation_energy_eV_per_atom": -1.304, "structure_is_from": "our own calculations"}, {"formula": "Ba3Sn2", "space_group": "P4_32_12", "share_of_atoms": 0.312, "formation_energy_eV_per_atom": -0.802, "structure_is_from": "the Materials Project"}], "energy_above_that_mixture_meV_per_atom": 12}, "notes_on_the_results": {"notes": ["The hull is built from a list of measured and predicted phases of these elements, in the same method. Most of those were relaxed by a learned potential and then loosely by DFT, which in a few left the potential's cell as it was. Unlike the crystal, the competing phases and elements weren't searched for opposed orders of spins that no one atom holds, which could lower some of them.", "The relaxed crystal is itself among the listed phases, one from Alexandria.", "Each spin is spread over several atoms or lies between them. The spin density's absolute value adds up to 0.94 μB per formula unit, and the moments within atomic spheres, without their signs, to 0.23. The state that counts as parallel spins has a net moment of 1.00 μB per formula unit.", "Spin–orbit coupling changes the gap by at most a third, and on average narrows the direct gaps by under a third of the least one, so the bands are taken not to be inverted by it. Its band edges weren't searched for again with spin–orbit coupling, so its gap with that may be too wide."]}, "run_times": {"relaxation_and_ground_state": ["The learned potential PET-MAD, first guess at the structure, which DFT may not use (16 atoms): 14 s on 4 vCPUs (AMD EPYC).", "r²SCAN single point, 12 runs: from 9 s (16 atoms, 16 k-points, light settings) to 58 s (32 atoms, 8 k-points, spin-polarised, light settings) on 4 vCPUs (AMD EPYC), summing to 6.0 min.", "r²SCAN relaxation, 5 runs (16 atoms): from 15 s (75 k-points, spin-polarised, 2 steps) to 23 s (75 k-points, spin-polarised, 5 steps) on 16 vCPUs (AMD EPYC), summing to 90 s.", "r²SCAN single point, 19 runs (spin-polarised): from 12 s (16 atoms, 2×2×2 k-mesh, light settings) to 6.0 min (32 atoms, 32 k-points) on 4 vCPUs (Intel Xeon), summing to 30 min.", "r²SCAN relaxation (32 atoms, 32 k-points, spin-polarised, 3 steps): 71 s on 16 vCPUs (Intel Xeon).", "r²SCAN single point with band energies (32 atoms, 32 k-points, bands at 30 k-points, spin-polarised): 76 s on 16 vCPUs (Intel Xeon).", "r²SCAN single point with band energies, 3 runs (32 atoms, spin-polarised): from 3.6 min (32 k-points, bands at 6 k-points) to 5.8 min (8 k-points, bands at 12 k-points) on 4 vCPUs (Intel Xeon), summing to 13 min.", "r²SCAN+SOC single point with band energies (32 atoms, 8 k-points, bands at 12 k-points): 22 min on 16 vCPUs (Intel Xeon).", "Together these used 10 vCPU-hours."]}}